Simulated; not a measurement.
{"formula": "Na2(NH3)H2", "space_group": "Cm", "property": "refractive index and optical absorption", "method": {"name": "r²SCAN+rVV10 by independent particles, moved to HSE06's gap, without excitons, local fields, phonons or spin–orbit coupling", "program": "dft", "known_error": "In our tests on 54 crystals with direct gaps over 1.2 eV, it missed the refractive index measured below the gap by 3% on average, while Abbe numbers were about a quarter too high, and absorption near the edge was often only half the measured."}, "notes": ["Local fields would lower the index and the absorption most for light polarised perpendicular to its layers. In our tests on four layered semiconductors, that index less the one within the layers was 0.2 to 0.6 too high, so a large birefringence may be half the real one, and a small one many times too small or of the wrong sign.", "Coordinates of k are in the reciprocal axes of the conventional cell.", "The remaining notes are on the crystal's structure and ground state.", "The gap in r²SCAN+rVV10 is typically 20 to 30% too narrow, by our tests."], "values": {"refractive_index_at_long_wavelengths": 1.56, "electronic_permittivity": 2.43, "refractive_index_at_589_nm": 1.6, "refractive_index_at_589_nm_by_polarisation": {"at 4° from c": 1.56, "along b": 1.59, "nearly perpendicular to the bc plane": 1.63}, "birefringence_at_long_wavelengths": 0.06, "birefringence_at_589_nm": 0.067, "abbe_number": 22, "onset_of_direct_absorption_at_1_per_μm_eV": 4.83, "onset_above_band_gap_eV": 0.58, "onset_of_direct_absorption_at_10_per_μm_eV": 4.86, "direct_absorption_at_589_nm_per_μm": 0, "efficiency_of_an_ideal_solar_cell_0.5_μm_thick_by_direct_absorption_percent": 0.0}, "structure": {"cell": {"a": 11.152, "b": 3.788, "c": 4.486, "beta": 91.47}, "sites": [["Na", "2a", 0, 0, 0], ["Na", "2a", 0.3768, 0, 0.4882], ["N", "2a", 0.6589, 0, 0.8814], ["H", "2a", 0.3507, 0, 0.9897], ["H", "2a", 0.6323, 0, 0.6624], ["H", "2a", 0.982, 0, 0.4942], ["H", "4b", 0.2169, 0.2907, 0.9122]], "relaxed_in": "r²SCAN+rVV10", "starting_structure": "a calculated one from the Alexandria database"}, "ground_state": {"method": "r²SCAN+rVV10", "program": "dft", "energy_above_hull_meV_per_atom": 60, "magnetic_order": "none"}, "notes_on_the_results": {"notes": ["Every transition is moved up by 0.76 eV, which makes the least direct gap 4.83 eV, as in HSE06. The band gap in HSE06 is 4.25 eV, and without phonons nothing is absorbed between the two.", "The transition across r²SCAN+rVV10's least direct gap, at a point near k = (0.44, 0, 0), is allowed: its Kane energy 2|p|²/m is 1.03 eV, as a mean over polarisations.", "The polarisations' onsets lie close together: their spread, from where one reaches 1 per μm to where all do, is 0.03 eV.", "Up to 12 eV, the mean ε₂, smoothed by 0.1 eV, has peaks of 1.6 at 5.0 eV, 3.2 at 6.1 eV and 3.5 at 7.5 eV.", "The onsets share the error of HSE06's gap. In our tests on crystals other than halides to which it gave 4 to 6 eV, HSE06 missed 14 measured band gaps by 0.4 eV on average, nearly always too narrow, and 28 edges of absorption by as much, either way.", "The remaining notes are on the crystal's structure and ground state.", "The crystal's relaxation began in space group P1 with 8 atoms in the primitive cell, and ended within 0.03 Å of the higher symmetry of space group Cm."]}, "run_times": {"this_property": ["HSE06 single point with band energies (8 atoms, 60 k-points, bands at 6 k-points): 8 s on 16 vCPUs (AMD EPYC).", "r²SCAN+rVV10 single point with independent-particle optics (8 atoms, 200 k-points, 100-point k-mesh for the optics, 37 bands, k·p interpolation between the k-points): 40 s on 4 vCPUs (Intel Xeon).", "r²SCAN+rVV10 single point with independent-particle optics (8 atoms, 200 k-points, 1 k-point for the optics, 14 empty bands): 27 s on 4 vCPUs (Intel Xeon).", "Together these used 6.6 vCPU-minutes."]}}